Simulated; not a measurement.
{"formula": "Sr2La2CuMnO8", "space_group": "C2/m", "property": "relaxed structure and formation energy", "method": {"name": "r²SCAN+U (U = 1.7 eV on Mn)", "program": "dft", "known_error": "On oxides and halides with a U in our tests, it missed measured formation enthalpies by 0.03 eV per atom and volumes by 1% on average. Its competing phases and elements may have used any of our builds. Put on one zero, their energies agreed within 0.13 meV per atom in nine of ten, but about one magnetic run in fifty ended in another state."}, "notes": ["A learned potential took the relaxation's first steps, and DFT finished it. No distortion of lower symmetry was looked for, except any that an order of spins or orbitals brings, so the crystal may be unstable against one.", "The hull is built from a list of measured and predicted phases of these elements, in the same method. Most of those were relaxed by a learned potential and then loosely by DFT, which in a few left the potential's cell as it was.", "The energies of the metals with a U, and of O₂, F₂ and Cl₂, each have a shift that is fitted to measured formation enthalpies.", "A label such as Sr1 counts that element's sites, in the structure's order.", "r²SCAN binds monovalent Cu in oxides too weakly against divalent Cu and the metal, by about 0.1 eV for each Cu atom in our test against measurement. So it makes Cu₂O unstable against CuO and Cu, though the real one is stable.", "Its gap is called direct or indirect in the zone of the magnetic cell, which is twice as large as the crystal's primitive cell and folds its bands.", "r²SCAN+U can choose the wrong magnetic order, or give one to a crystal that really has none."], "caution": "Some of these results are doubtful; see the notes after them.", "values": {"formation_energy_eV_per_atom": -2.845, "energy_above_hull_meV_per_atom": 7, "band_gap_eV": 0.35, "gap_is_direct": false, "least_direct_gap_eV": 0.41, "density_g_per_cm3": 6.26, "volume_Å3_per_atom": 13.24, "magnetic_order": "antiferromagnetic", "kind_of_order_is_decided_in_this_method": true, "net_moment_μB_per_formula_unit": 0.0, "dimensions_of_bonding": 3, "is_polar": false, "nearest_neighbours_Å": {"Mn–O": 1.87, "Cu–O": 1.89, "La–O": 2.29, "Sr–O": 2.59}, "neighbours": {"Sr1 and Sr2": "9 O at 2.59 to 2.77 Å", "La1 and La2": "9 O at 2.29 to 2.74 Å", "Cu": "6 O (4 at 1.89 to 1.93 and 2 at 2.34 to 2.38 Å) [CuO₆ octahedron, uneven bonds, angles 88 to 94°]", "Mn": "6 O at 1.87 to 2.01 Å [MnO₆ octahedron]", "O1": "2 Mn at 1.92 Å (180° apart) and 4 Sr at 2.63 Å", "O2": "2 Cu at 1.91 Å (180° apart) and 4 La at 2.61 Å", "O3": "1 Mn at 1.87 Å, 1 Cu at 1.93 Å (Mn–O–Cu 179°), 2 La at 2.60 Å and 2 Sr at 2.64 Å", "O4": "1 Mn at 2.01 Å, 3 Sr (1 at 2.59 and 2 at 2.75 Å) and 2 La at 2.68 Å", "O5": "1 Mn at 1.95 Å and 5 Sr (1 at 2.59, 2 at 2.69 and 2 at 2.74 Å)", "O6": "5 La (1 at 2.32, 2 at 2.69 and 2 at 2.74 Å) and 1 Cu at 2.38 Å", "O7": "3 La (1 at 2.29 and 2 at 2.66 Å), 1 Cu at 2.34 Å and 2 Sr at 2.77 Å", "O8": "2 Mn at 1.89 Å (177° apart), 1 La at 2.63 Å and 3 Sr (1 at 2.64, 1 at 2.66 and 1 at 2.72 Å)", "O9": "2 Cu at 1.89 Å (177° apart), 3 La (1 at 2.55, 1 at 2.60 and 1 at 2.63 Å) and 1 Sr at 2.63 Å"}, "shortest_distances_of_other_pairs_Å": {"La–Cu": 3.19, "Sr–Cu": 3.2, "Sr–Mn": 3.21, "La–Mn": 3.26, "La–La": 3.6, "Sr–La": 3.63, "Sr–Sr": 3.66, "Cu–Cu": 3.78, "Mn–Mn": 3.78, "Cu–Mn": 3.8}, "lowest_mixture_of_other_formulas": [{"formula": "Sr4CuMn2O9", "space_group": "P1", "share_of_atoms": 0.571, "formation_energy_eV_per_atom": -2.514, "structure_is_from": "the Materials Project"}, {"formula": "La4CuO7", "space_group": "C2/m", "share_of_atoms": 0.429, "formation_energy_eV_per_atom": -3.303, "structure_is_from": "Alexandria"}], "energy_above_that_mixture_meV_per_atom": 7}, "structure": {"cell": {"a": 13.447, "b": 3.78, "c": 15.25, "beta": 106.92}, "sites": [["Sr", "4i", 0.3525, 0, 0.2168], ["Sr", "4i", 0.3579, 0, 0.9637], ["La", "4i", 0.3601, 0, 0.4638], ["La", "4i", 0.3654, 0, 0.7112], ["Cu", "4i", 0.0057, 0, 0.6269], ["Mn", "4i", 0.005, 0, 0.8758], ["O", "2a", 0, 0, 0], ["O", "2c", 0, 0, 0.5], ["O", "4i", 0.004, 0, 0.753], ["O", "4i", 0.1514, 0, 0.1695], ["O", "4i", 0.1566, 0, 0.915], ["O", "4i", 0.1797, 0, 0.4205], ["O", "4i", 0.1871, 0, 0.6644], ["O", "4i", 0.5014, 0, 0.8746], ["O", "4i", 0.4984, 0, 0.3754]], "relaxed_in": "r²SCAN+U (U = 1.7 eV on Mn)", "before_relaxation": {"source": "a calculated one from the Alexandria database", "space_group": "C2/m", "cell": {"a": 13.432, "b": 3.86, "c": 15.402, "beta": 107.07}, "sites": [["Sr", "4i", 0.3533, 0, 0.2156], ["Sr", "4i", 0.3579, 0, 0.9647], ["La", "4i", 0.3585, 0, 0.463], ["La", "4i", 0.3656, 0, 0.7124], ["Cu", "4i", 0.0037, 0, 0.6246], ["Mn", "4i", 0.0041, 0, 0.875], ["O", "2a", 0, 0, 0], ["O", "2c", 0, 0, 0.5], ["O", "4i", 0.0023, 0, 0.7491], ["O", "4i", 0.1555, 0, 0.1733], ["O", "4i", 0.1592, 0, 0.9143], ["O", "4i", 0.1785, 0, 0.422], ["O", "4i", 0.1857, 0, 0.6596], ["O", "4i", 0.4994, 0, 0.8722], ["O", "4i", 0.4999, 0, 0.3776]]}}, "notes_on_the_results": {"notes": ["Through its 9 O, Sr1 shares faces with 3 Sr, 2 La, 2 Cu and 2 Mn, edges with 2 Sr and 2 La, and corners with 3 Sr, 5 La and 1 Mn. Through its 9 O, Sr2 shares faces with 4 Sr, 1 La and 4 Mn, edges with 4 Sr, and corners with 5 Sr, 3 La and 1 Mn. Through its 9 O, La1 shares faces with 1 Sr, 4 La and 4 Cu, edges with 4 La, and corners with 3 Sr, 5 La and 1 Cu. Through its 9 O, La2 shares faces with 2 Sr, 3 La, 2 Cu and 2 Mn, edges with 2 Sr and 2 La, and corners with 5 Sr, 3 La and 1 Cu. Through its 6 O, Cu shares faces with 2 Sr and 6 La, and corners with 2 La, 3 Cu (Cu–O–Cu 177 to 180°) and 1 Mn. Through its 6 O, Mn shares faces with 6 Sr and 2 La, and corners with 2 Sr, 1 Cu and 3 Mn (Mn–O–Mn 177 to 180°).", "The formation energy is relative to fcc Sr (ferromagnetic in r²SCAN, unlike the real metal; the moments lower that metal by about 8 meV per Sr atom), double hcp La, fcc Cu, Mn's fitted energy and O₂'s fitted energy.", "Another structure of this formula, one from the Materials Project in space group P4/mmm, lies 39 meV per atom above the crystal.", "Occupations of the d shells' natural orbitals, out of 1 for each spin, with U = 1.7 eV on Mn: Mn, majority 0.99 × 3, 0.56, 0.47 and minority 0.31, 0.29, 0.15, 0.14, 0.13.", "The electrons with a U may settle in several states, and this is the lowest that a search found in this cell.", "The crystal has moments on Cu, which has no U, and in our tests on such compounds the gap in r²SCAN+U was typically a third of HSE06's."]}, "run_times": {"relaxation_and_ground_state": ["The learned potential PET-OMat, first guess at the structure, which DFT may not use (28 atoms): 10 s on 4 vCPUs (AMD EPYC).", "r²SCAN+U single point, 41 runs (spin-polarised): from 12 s (28 atoms, 36 k-points) to 2.1 min (56 atoms, 96 k-points) on 16 vCPUs (AMD EPYC), summing to 26 min.", "r²SCAN+U search for the lowest filling of the orbitals (28 atoms, 12 k-points, spin-polarised, light settings): 2.1 min on 4 vCPUs (AMD EPYC).", "r²SCAN+U search for the lowest filling of the orbitals (56 atoms, 6 k-points, spin-polarised, light settings): 20 s on 16 vCPUs (AMD EPYC).", "r²SCAN+U relaxation, 4 runs (spin-polarised, 6 steps): from 66 s (28 atoms, 120 k-points) to 3.3 min (56 atoms, 60 k-points) on 16 vCPUs (AMD EPYC), summing to 7.5 min.", "r²SCAN+U single point, 3 runs (light settings): from 22 s (28 atoms, 80 k-points) to 2.1 min (56 atoms, 48 k-points, spin-polarised) on 16 vCPUs (AMD EPYC), summing to 4.5 min.", "r²SCAN+U single point (56 atoms, 48 k-points, spin-polarised, light settings): 6.2 min on 32 vCPUs (AMD EPYC).", "r²SCAN+U single point, with its SCF unconverged (56 atoms, 48 k-points, spin-polarised, light settings): 6.3 min on 16 vCPUs (AMD EPYC).", "r²SCAN+U single point with band energies, 3 runs (56 atoms, 96 k-points, spin-polarised): from 72 s (bands at 15 k-points) to 4.0 min (bands at 131 k-points) on 16 vCPUs (AMD EPYC), summing to 6.6 min.", "Together these used 17 vCPU-hours."]}}